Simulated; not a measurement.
{"formula": "SrCr(AsO4)2", "space_group": "C2/m", "property": "infrared spectrum", "method": {"name": "r²SCAN+U (U = 1 eV on Cr), from the harmonic vibrations at Γ and the Born charges, with those charges from Berry phases, and with the electronic permittivity in HSE06", "program": "dft", "known_error": "In our tests of r²SCAN on 200 measured infrared and Raman lines of 41 crystals, half of the frequencies were within 1.6% and nine in ten within 7%, soft ones worst, but no intensity was compared with a measurement; none of those tests was on a magnet."}, "notes": ["In our tests HSE06's electronic permittivity was 5% below the measured one in MnO, and 7 to 25% below PBEsol+U's in four oxides.", "By symmetry, the optical modes are 9Ag + 6Bg, seen in Raman spectra alone; and 7Au + 11Bu, seen in infrared spectra alone.", "Only a few kinds of bond are examined in naming a mode's motion, so it may also stretch others.", "The magnetic order has less symmetry than the atoms, and the modes are averaged over its domains, so any splitting that it causes is left out.", "The lines are at their harmonic, transverse frequencies, and a negative one is imaginary. Stability away from Γ wasn't calculated. Intensities are areas, averaged over directions and for a mole of the formula as it's written. A relative one has the largest as 100, and is null where symmetry forbids the line. Brackets give the direction of the field that is absorbed. Only the main shares of the kinetic energy are given.", "The remaining notes are on the crystal's structure and ground state.", "r²SCAN+U can choose the wrong magnetic order, or give one to a crystal that really has none."], "caution": "Some of these results are doubtful; see the notes after them.", "structure": {"cell": {"a": 7.956, "b": 5.403, "c": 7.424, "beta": 94.3}, "sites": [["Sr", "2a", 0, 0, 0], ["Cr", "2c", 0, 0, 0.5], ["As", "4i", 0.3734, 0, 0.7107], ["O", "4i", 0.2313, 0, 0.5265], ["O", "4i", 0.3058, 0, 0.9159], ["O", "8j", 0.0057, 0.2426, 0.307]], "relaxed_in": "r²SCAN+U (U = 1 eV on Cr)", "starting_structure": "a calculated one from the Alexandria database"}, "values": {"infrared_active_lines": 18, "strongest_line_cm-1": 734, "its_intensity_km_per_mol": 2777, "total_intensity_km_per_mol": 11400, "highest_polar_longitudinal_frequency_cm-1": 934, "lines": [{"frequency_cm-1": -4, "symmetry": "Au (∥ b)", "relative_intensity": 7, "raman_active": false, "kinetic_energy": "Sr 55%, O 39%"}, {"frequency_cm-1": 102, "symmetry": "Bu (⊥ b)", "relative_intensity": 0, "raman_active": false, "kinetic_energy": "Sr 76%"}, {"frequency_cm-1": 120, "symmetry": "Bg", "relative_intensity": null, "raman_active": true, "kinetic_energy": "O 93%"}, {"frequency_cm-1": 139, "symmetry": "Ag", "relative_intensity": null, "raman_active": true, "kinetic_energy": "As 58%, O 42%"}, {"frequency_cm-1": 148, "symmetry": "Au (∥ b)", "relative_intensity": 2, "raman_active": false, "kinetic_energy": "O 61%, Sr 22%, Cr 15%"}, {"frequency_cm-1": 164, "symmetry": "Bu (⊥ b)", "relative_intensity": 7, "raman_active": false, "kinetic_energy": "Sr 71%"}, {"frequency_cm-1": 165, "symmetry": "Bg", "relative_intensity": null, "raman_active": true, "kinetic_energy": "O 52%, As 48%"}, {"frequency_cm-1": 196, "symmetry": "Ag", "relative_intensity": null, "raman_active": true, "kinetic_energy": "As 60%, O 40%"}, {"frequency_cm-1": 226, "symmetry": "Bu (⊥ b)", "relative_intensity": 7, "raman_active": false, "kinetic_energy": "O 79%"}, {"frequency_cm-1": 231, "symmetry": "Bg", "relative_intensity": null, "raman_active": true, "kinetic_energy": "O 97%"}, {"frequency_cm-1": 251, "symmetry": "Au (∥ b)", "relative_intensity": 0, "raman_active": false, "kinetic_energy": "O 100%"}, {"frequency_cm-1": 288, "symmetry": "Bu (⊥ b)", "relative_intensity": 28, "raman_active": false, "kinetic_energy": "Cr 59%, O 21%, As 19%"}, {"frequency_cm-1": 307, "symmetry": "Au (∥ b)", "relative_intensity": 46, "raman_active": false, "kinetic_energy": "O 67%, Cr 27%"}, {"frequency_cm-1": 317, "symmetry": "Ag", "relative_intensity": null, "raman_active": true, "kinetic_energy": "O 79%, As 21%"}, {"frequency_cm-1": 338, "symmetry": "Bu (⊥ b)", "relative_intensity": 13, "raman_active": false, "kinetic_energy": "O 78%, As 21%"}, {"frequency_cm-1": 354, "symmetry": "Bu (⊥ b)", "relative_intensity": 9, "raman_active": false, "kinetic_energy": "O 62%, As 21%, Cr 18%"}, {"frequency_cm-1": 362, "symmetry": "Au (∥ b)", "relative_intensity": 0, "raman_active": false, "kinetic_energy": "O 45%, Cr 31%, As 23%"}, {"frequency_cm-1": 368, "symmetry": "Ag", "relative_intensity": null, "raman_active": true, "kinetic_energy": "O 85%, As 15%"}, {"frequency_cm-1": 389, "symmetry": "Bg", "relative_intensity": null, "raman_active": true, "kinetic_energy": "O 74%, As 26%"}, {"frequency_cm-1": 428, "symmetry": "Ag", "relative_intensity": null, "raman_active": true, "kinetic_energy": "O 96%"}, {"frequency_cm-1": 430, "symmetry": "Bg", "relative_intensity": null, "raman_active": true, "kinetic_energy": "O 100%"}, {"frequency_cm-1": 456, "symmetry": "Au (∥ b)", "relative_intensity": 3, "raman_active": false, "kinetic_energy": "O 74%"}, {"frequency_cm-1": 490, "symmetry": "Bu (⊥ b)", "relative_intensity": 34, "raman_active": false, "kinetic_energy": "Cr 50%, O 49%"}, {"frequency_cm-1": 541, "symmetry": "Ag", "relative_intensity": null, "raman_active": true, "kinetic_energy": "O 90%"}, {"frequency_cm-1": 557, "symmetry": "Bu (⊥ b)", "relative_intensity": 28, "raman_active": false, "kinetic_energy": "O 61%, Cr 25%"}, {"frequency_cm-1": 734, "symmetry": "Bu (⊥ b)", "relative_intensity": 100, "raman_active": false, "kinetic_energy": "O 89%", "motion": "stretches As–O"}, {"frequency_cm-1": 735, "symmetry": "Bg", "relative_intensity": null, "raman_active": true, "kinetic_energy": "O 83%, As 17%", "motion": "stretches As–O"}, {"frequency_cm-1": 751, "symmetry": "Au (∥ b)", "relative_intensity": 83, "raman_active": false, "kinetic_energy": "O 84%, As 16%", "motion": "stretches As–O"}, {"frequency_cm-1": 769, "symmetry": "Ag", "relative_intensity": null, "raman_active": true, "kinetic_energy": "O 89%", "motion": "stretches As–O"}, {"frequency_cm-1": 831, "symmetry": "Bu (⊥ b)", "relative_intensity": 33, "raman_active": false, "kinetic_energy": "O 88%", "motion": "stretches As–O"}, {"frequency_cm-1": 875, "symmetry": "Ag", "relative_intensity": null, "raman_active": true, "kinetic_energy": "O 100%", "motion": "stretches As–O"}, {"frequency_cm-1": 886, "symmetry": "Bu (⊥ b)", "relative_intensity": 11, "raman_active": false, "kinetic_energy": "O 89%", "motion": "stretches As–O"}, {"frequency_cm-1": 919, "symmetry": "Ag", "relative_intensity": null, "raman_active": true, "kinetic_energy": "O 79%, As 21%", "motion": "stretches As–O"}]}, "ground_state": {"method": "r²SCAN+U", "program": "dft", "energy_above_hull_meV_per_atom": 50, "magnetic_order": "antiferromagnetic"}, "notes_on_the_results": {"notes": ["Those differ slightly, which adds to the error of any difference between the runs, and can by itself fail a check.", "The second strongest line, at 751 cm⁻¹, is 83% as strong as the strongest, so a small error could make them change places.", "The Born charges, as means over directions and each element's atoms, are 2.66 for Sr, 5.04 for Cr, 4.23 for As and −2.02 for O. A line's dipole needn't follow from the mean Born charges, since their principal values run from 2.27 to 3.36 for Sr, from 3.38 to 6.56 for Cr, from 3.15 to 4.90 for As and from −4.59 to −0.88 for O.", "The lowest vibration at Γ, at 4i cm⁻¹, is too near zero to tell whether the crystal would distort.", "The remaining notes are on the crystal's structure and ground state.", "In our tests on oxides of tetravalent or pentavalent Cr, so narrow a gap in r²SCAN with a U was typically a quarter of HSE06's. So it may be several times too narrow, though the only one that we could set against measurement was too wide."]}, "run_times": {"this_property": ["r²SCAN+U finite-difference Γ-point phonons with their ground state (24 atoms, 128 k-points, spin-polarised): 22 min on 16 vCPUs (AMD EPYC).", "r²SCAN+U single point with Berry-phase polarisation, 37 runs (24 atoms, 160 k-points, spin-polarised): 31 to 97 s each on 16 vCPUs, summing to 48 min.", "HSE06 single point (24 atoms, 36 k-points, spin-polarised): 14 min on 16 vCPUs (AMD EPYC).", "HSE06 DFPT permittivity and Born charges with their ground state (24 atoms, 36 k-points, further k-points of its own for the field's response, spin-polarised): 13 min on 32 vCPUs (AMD EPYC).", "r²SCAN+U finite-difference Γ-point phonons with their ground state (24 atoms, 504 k-points, spin-polarised): 8.2 h on 16 vCPUs (AMD EPYC).", "Together these used 162 vCPU-hours."]}}